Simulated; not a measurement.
{"formula": "BaSr3Si2", "space_group": "Pmc2_1", "property": "effective masses", "method": {"name": "r²SCAN without spin–orbit coupling or phonons, as the bare bands' conductivity masses, averaged over each edge's carriers at 300 K", "program": "The DFT code and BoltzTraP2 26.3.1", "known_error": "In our tests against HSE06 with spin–orbit coupling, r²SCAN's mean masses were 8% off for the electrons of 12 semiconductors and 13% off for the holes of nine, which were mostly too light."}, "notes": ["A carrier's mass is the harmonic mean over directions.", "The distance to the next band is the least at one k-point, among the states within 0.1 eV of the edge."], "caution": "The crystal's structure or ground state is in some doubt; see the notes after the results.", "values": {"electron_mass_mₑ": 0.23, "electron_masses_by_direction_mₑ": {"along a": 0.11, "along c": 0.45, "along b": 0.58}, "electron_density_of_states_mass_mₑ": 0.28, "effective_density_of_conduction_states_at_300_K_per_cm3": 3.7e+18, "conduction_bottom_at": "Γ", "distance_to_the_next_conduction_band_eV": 0.67, "hole_mass_mₑ": 0.33, "hole_masses_by_direction_mₑ": {"along a": 0.13, "along c": 1.3, "along b": 1.9}, "hole_density_of_states_mass_mₑ": 0.62, "effective_density_of_valence_states_at_300_K_per_cm3": 1.2e+19, "valence_top_at": "Γ", "distance_to_the_next_valence_band_eV": 0.16}, "structure": {"cell": {"a": 5.198, "b": 9.618, "c": 8.353}, "sites": [["Ba", "2a", 0, 0.0756, 0], ["Sr", "2a", 0, 0.3314, 0.3726], ["Sr", "2b", 0.5, 0.174, 0.6678], ["Sr", "2b", 0.5, 0.4254, 0.0439], ["Si", "2a", 0, 0.3547, 0.7589], ["Si", "2b", 0.5, 0.1516, 0.2786]], "relaxed_in": "r²SCAN", "starting_structure": "a calculated one from the Alexandria database"}, "ground_state": {"method": "r²SCAN", "program": "dft", "energy_above_hull_meV_per_atom": 4, "magnetic_order": "none"}, "notes_on_the_results": {"notes": ["The remaining notes are on the crystal's structure and ground state.", "In r²SCAN, a gap as narrow as this crystal's is often half the real one, or less."]}, "run_times": {"this_property": ["r²SCAN single point with band energies, 6 runs (12 atoms, 60 k-points): from 13 s (bands at 36 k-points) to 27 s (bands at 320 k-points) on 16 vCPUs (AMD EPYC), summing to 2.2 min.", "BoltzTraP2, band interpolation and Boltzmann transport (12 atoms, 6 bands, 505 irreducible k-points): 12 s on 4 vCPUs (AMD EPYC).", "Together these used 35 vCPU-minutes."]}}